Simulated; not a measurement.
{"formula": "Y4ScS7", "space_group": "Cm", "property": "Bader charges", "method": {"name": "r²SCAN, with Bader's analysis of the density", "program": "our DFT code", "known_error": "In our tests on over 100 crystals, our DFT code's and VASP's mean charges of an element differed by 0.01 e in the median, and by about 0.3 e at most, in perchlorates, where our DFT code's match a calculation with all the electrons."}, "notes": ["Sites are numbered by element in the order of the structure's list, and are given only where an element's atoms differ by 0.05 e or more.", "A Bader charge is not an oxidation state: in a salt it's usually smaller, and in an alloy it also counts how the atoms share the space.", "Our own script averages the atoms' charges, and gives any maximum of the density on a bond between two like atoms of a non-metal or metalloid to those atoms.", "Electrons between the atoms, as in an electride, count as an atom's unless the density has a maximum there."], "values": {"mean_charges_e": {"Y": 1.99, "Sc": 1.81, "S": -1.4}, "charges_of_unlike_sites_e": {"Y1": 1.96, "Y2": 1.96, "Y3": 2.02, "Y4": 2.02, "S1": -1.35, "S2": -1.41, "S3": -1.4, "S4": -1.42, "S5": -1.41, "S6": -1.41, "S7": -1.37}, "mean_basin_volumes_Å3": {"Y": 14.6, "Sc": 10.6, "S": 28.0}}, "structure": {"cell": {"a": 12.637, "b": 3.774, "c": 11.493, "beta": 104.86}, "sites": [["Y", "2a", 0, 0, 0], ["Y", "2a", 0.113, 0, 0.4312], ["Y", "2a", 0.3025, 0, 0.1943], ["Y", "2a", 0.6985, 0, 0.8061], ["Sc", "2a", 0.8904, 0, 0.5804], ["S", "2a", 0.0372, 0, 0.7807], ["S", "2a", 0.2697, 0, 0.6483], ["S", "2a", 0.3393, 0, 0.9496], ["S", "2a", 0.4977, 0, 0.5102], ["S", "2a", 0.66, 0, 0.0546], ["S", "2a", 0.7462, 0, 0.3635], ["S", "2a", 0.9624, 0, 0.2188]], "relaxed_in": "r²SCAN", "starting_structure": "a calculated one from the Alexandria database"}, "ground_state": {"method": "r²SCAN", "program": "our DFT code", "energy_above_hull_meV_per_atom": 9, "magnetic_order": "none"}, "notes_on_the_results": {"notes": ["The remaining notes are on the crystal's structure and ground state.", "The ground state's Fermi level lies about 1.1 eV above a gap of about 1.1 eV, with 1 electron between them for every 12 atoms."]}, "run_times": {"this_property": ["Our DFT code, r²SCAN single point with Bader charges (12 atoms, 400 k-points): 20 s on 16 vCPUs (AMD EPYC)."]}}